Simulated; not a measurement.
{"formula": "TaCo4Al3", "space_group": "I4/mmm", "property": "magnetic ground state among collinear orders", "method": {"name": "r²SCAN", "program": "dft", "known_error": "On metals of V to Ni other than oxides and halides in our tests, it told rightly whether a magnet has a net moment or is an antiferromagnet in 82 of 96, made strong magnets' net moments 14% too large on average, and gave moments to 13 of 22 that have no magnetic order. Its competing phases and elements may have used one too. Put on one zero, their energies agreed within 0.13 meV per atom in nine of ten, but about one magnetic run in fifty ended in another state."}, "notes": ["The moments are spins alone, and a site's is that within a sphere whose radius is about 0.4 of its atom's shortest bond.", "A label such as Al2 counts that element's sites, in the structure's order.", "The values with spin–orbit coupling rest on a further run, with no atom moved and the spins started along c. All the others leave it out.", "The polarisation is averaged over about 0.1 eV.", "Moments that are too large can reverse the polarisation's sign, as they do in iron.", "r²SCAN puts the magnetic metals Cr, Fe and Co too low in energy beside many of their compounds, so one that has been made can seem unstable, most of all where that element is among its competing phases.", "In our tests r²SCAN made most magnetic metals' net moments too large, a few by over half. A weak moment can be several times too large, and even a large one may not be real."], "caution": "Some of these results are doubtful; see the notes after them.", "structure": {"cell": {"a": 4.1, "c": 11.61}, "sites": [["Ta", "2a", 0, 0, 0], ["Co", "8g", 0, 0.5, 0.1268], ["Al", "2b", 0, 0, 0.5], ["Al", "4e", 0, 0, 0.2524]], "relaxed_in": "r²SCAN", "starting_structure": "a calculated one from the Alexandria database"}, "values": {"magnetic_order": "ferromagnetic", "kind_of_order_is_decided_in_this_method": true, "net_moment_μB_per_formula_unit": 2.25, "magnetisation_T": 0.27, "site_moments_μB": {"Ta": -0.15, "Co": 0.77, "Al2": -0.04}, "spin_polarisation_at_fermi_level_percent": 45, "with_spin_orbit": {"sizes_of_spin_moments_μB": {"Co": 0.77}, "net_spin_moment_μB_per_formula_unit": 2.27}, "without_it_on_the_same_k_points": {"sizes_of_spin_moments_μB": {"Co": 0.77}, "net_spin_moment_μB_per_formula_unit": 2.27}, "list_of_orders": [{"order": "parallel spins", "energy_meV_per_magnetic_atom": 0}, {"order": "spins opposed in none of the Co–Co pairs at 2.86 Å, none at 2.90 Å and all at 2.94 Å (0.9 μB on Co)", "energy_meV_per_magnetic_atom": 15.6}, {"order": "spins opposed in none of the Co–Co pairs at 2.86 Å, half at 2.90 Å and none at 2.94 Å (0.9 μB on Co)", "energy_meV_per_magnetic_atom": 30}, {"order": "spins opposed in all of the Co–Co pairs at 2.86 Å, none at 2.90 Å and all at 2.94 Å (1.0 μB on Co)", "energy_meV_per_magnetic_atom": 31}]}, "ground_state": {"method": "r²SCAN", "program": "dft", "energy_above_hull_meV_per_atom": 26}, "notes_on_the_results": {"notes": ["By their coarse meshes of k-points, the list's energies can be several meV off.", "This is the lowest state found from 13 collinear starts. The list's distances and energies, per Co, are from rougher runs with fewer k-points, on the structure relaxed from parallel spins. With the two compared states relaxed and with the full k-points, the best other state of short period (spins opposed in all of the pairs at 2.86 Å, none at 2.90 Å and all at 2.94 Å) lies 18.8 meV per Co higher. An order that turns over less often, as with two layers up and two down, or unevenly, as with one spin in four, lies closer to parallel spins, at +13.1 meV per Co with the full k-points, but isn't counted as the best other state. The list leaves out further states, from +47 up.", "The best other state, which lay at +31 meV per Co in the rougher runs, has relaxed into a structure that differs from the ground state's by a strain of up to 2.2%. A start with parallel spins that is relaxed from there reaches no clearly lower form."]}}